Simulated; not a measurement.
{"formula": "KAmPo2", "space_group": "R-3m", "property": "plasma frequency and Fermi velocity", "method": {"name": "r²SCAN+rVV10", "program": "The DFT code and BoltzTraP2 26.3.1", "known_error": "In our tests on 28 metals, its plasma frequencies missed the measured ones by 13% in the median and were mostly too high, most of all in the magnets Fe and FeSn, at 1.7 and 2.6 times the measured."}, "notes": ["BoltzTraP2 interpolated the bands from 198 irreducible k-points. The sums over the Fermi surface are at 300 K, without spin–orbit coupling. The plasma frequency is Drude's, unscreened. All electrons are taken to have one mean free path λ, which isn't calculated. Correlations that make electrons heavier are left out.", "In reality an actinide's 5f bands are much changed by spin–orbit coupling and by correlation, which are left out, so these figures are only a rough guide wherever those bands reach the Fermi level.", "These are the figures of the magnetic order that is given, and can change much with that order.", "The remaining notes are on the crystal's structure and ground state.", "Nearly all the compounds of Am and Po from which the hull is built are copies of like elements' compounds, so a missing competing phase is likelier than usual.", "A partly filled 5f shell has several states in r²SCAN, and a calculation can end in one that is up to 0.1 eV per atom above the lowest, with another gap and another ranking of the magnetic orders. In our tests, r²SCAN's volumes for metals with moments on americium ran from 4 to 15% too large. In our tests against measurement, r²SCAN bound trivalent americium too weakly, by about 0.8 eV for each Am atom, and tetravalent by 0.4. So it can make americium divalent where it really isn't.", "The ground state's moments on americium are the spins alone, without the orbital moments that spin–orbit coupling brings. In trivalent americium, the usual kind, the orbital moment cancels the spin, so americium may really have no moment.", "DFT can miss strong correlation in the 5f bands of americium, so the real states at the Fermi level may be quite different.", "r²SCAN+rVV10 can give a metal moments that are too large, or that the real one lacks, and can choose the wrong order."], "caution": "Some of these results are doubtful; see the notes after them.", "structure": {"cell": {"a": 4.685, "c": 24.659}, "sites": [["K", "3a", 0, 0, 0], ["Am", "3b", 0, 0, 0.5], ["Po", "6c", 0, 0, 0.2388]], "relaxed_in": "r²SCAN+rVV10", "starting_structure": "a guess, made by putting other elements into another crystal's structure, with its cell estimated from like compounds, by learned potentials and a fit to DFT's volumes"}, "values": {"plasma_frequency_eV": 1.9, "rms_fermi_velocity_1e5_m_per_s": 2.49, "resistivity_times_mean_free_path_1e-16_ohm_m2": 37.6, "lowest_plasma_frequency_eV": 0.13, "highest_plasma_frequency_eV": 2.33, "resistivity_times_mean_free_path_along_best_axis_1e-16_ohm_m2": 25.2, "resistivity_times_mean_free_path_along_worst_axis_1e-16_ohm_m2": null}, "ground_state": {"method": "r²SCAN+rVV10", "program": "dft", "energy_above_hull_meV_per_atom": 9, "magnetic_order": "antiferromagnetic", "kind_of_order_is_decided_in_this_method": false}, "notes_on_the_results": {"notes": ["The plasma frequency is 2.33 eV in the ab plane and 0.13 along c, with a root mean square of 1.90. On their own k-mesh, these sums have 0.87 states per eV and atom at the Fermi level.", "The resistivity times λ is 25.2 × 10⁻¹⁶ Ω m² in the ab plane and 3600 along c, with a harmonic mean of 37.6. A product of over 999 isn't given as a value, since it is only rough, and the k-mesh's noise can make it far too low.", "A plasma frequency under 0.2 eV may be mostly the k-mesh's noise.", "The remaining notes are on the crystal's structure and ground state.", "The magnetic order is undecided, since the lowest states are too close to rank with confidence."]}, "run_times": {"this_property": ["r²SCAN+rVV10 single point with band energies, 5 runs (8 atoms, 784 k-points, spin-polarised): from 25 s (bands at 30 k-points) to 95 s (bands at 198 k-points) on 16 vCPUs, summing to 4.1 min.", "BoltzTraP2, band interpolation and Boltzmann transport, 3 runs (8 atoms, 10 bands): from 4 s (30 irreducible k-points) to 5 s (198 irreducible k-points) on 4 vCPUs (AMD EPYC), summing to 13 s.", "Together these used 66 vCPU-minutes."]}}